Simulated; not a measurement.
{"formula": "KBe2NpBr8", "space_group": "R-3", "property": "refractive index and optical absorption", "method": {"name": "r²SCAN+rVV10 by independent particles, moved to HSE06's gap, without excitons, local fields, phonons or spin–orbit coupling", "program": "dft", "known_error": "We have no test on magnets, and in our tests on 54 other crystals with direct gaps over 1.2 eV, it missed the refractive index measured below the gap by 3% on average."}, "notes": ["In a magnet one shift for all transitions is crude, and those within an ion's own shell, which colour many such crystals, are missing. With Np, spin–orbit coupling could lower the edge by anything from almost nothing to about 1.2 eV, and no value from this spectrum is corrected for that. If p, d or f levels of Np form a band edge, spin–orbit coupling mixes them, which can brighten a weak or forbidden transition, though not one that parity forbids, and can shrink the spread between polarisations. r²SCAN+rVV10 misplaces the f levels of Np, so the transitions from or to them are unreliable.", "Spin–orbit coupling, which is left out, splits a partly filled f shell, and may change the gap and this spectrum markedly.", "The onsets share the error of HSE06's gap. We have no test on such magnets, and in our tests on four magnetic dioxides of actinides HSE06 missed the measured gap by 0.3 eV on average.", "Coordinates of k are in the reciprocal axes of the conventional cell.", "The remaining notes are on the crystal's structure and ground state.", "A partly filled 5f shell has several states in r²SCAN, and a calculation can end in one that is up to 0.1 eV per atom above the lowest, with another gap and another ranking of the magnetic orders.", "The ground state's moments on neptunium are the spins alone, without the orbital moments that spin–orbit coupling brings. The real moments on neptunium, and their order, may be quite different, or they may vanish.", "r²SCAN puts the filled 5f levels of neptunium too high and the empty ones too low, so the real gap may be much wider than r²SCAN's, as it was by 1.5 to 2 eV in our tests of three dioxides.", "r²SCAN+rVV10 can choose the wrong magnetic order, or give one to a crystal that really has none."], "caution": "The crystal's structure or ground state is in some doubt; see the notes after the results.", "structure": {"cell": {"a": 6.525, "c": 28.621}, "sites": [["K", "3a", 0, 0, 0], ["Be", "6c", 0, 0, 0.2555], ["Np", "3b", 0, 0, 0.5], ["Br", "6c", 0, 0, 0.3284], ["Br", "18f", 0.0196, 0.328, 0.7724]], "relaxed_in": "r²SCAN+rVV10", "starting_structure": "a calculated one from the Alexandria database"}, "values": {"refractive_index_at_long_wavelengths": 1.8, "electronic_permittivity": 3.23, "refractive_index_at_589_nm": 1.83, "refractive_index_at_589_nm_by_polarisation": {"across c": 1.82, "along c": 1.85}, "birefringence_at_long_wavelengths": 0.023, "birefringence_at_589_nm": 0.028, "abbe_number": 37, "onset_of_direct_absorption_at_1_per_μm_eV": 4.78, "onset_above_band_gap_eV": 1.0, "onset_of_direct_absorption_at_10_per_μm_eV": 5.02, "direct_absorption_at_589_nm_per_μm": 0, "efficiency_of_an_ideal_solar_cell_0.5_μm_thick_by_direct_absorption_percent": 0.0}, "ground_state": {"method": "r²SCAN+rVV10", "program": "dft", "energy_above_hull_meV_per_atom": 63, "magnetic_order": "ferromagnetic", "kind_of_order_is_decided_in_this_method": false}, "notes_on_the_results": {"notes": ["Every transition is moved up by 1.85 eV, which makes the least direct gap 3.78 eV, as in HSE06. That is also its band gap.", "The transition across r²SCAN+rVV10's least direct gap, at a point near k = (0.47, −0.06, 1.21), is forbidden or nearly so: its Kane energy 2|p|²/m is under 0.01 eV. No transition at that point up to 3.0 eV higher has a mean Kane energy of 1 eV.", "Direct absorption that is under 1 per μm, but can still matter in a thick piece, begins at the least direct gap of 3.78 eV.", "Some polarisation reaches 1 per μm at 4.03 eV, and each has done so by 4.70 eV. But they don't all reach it at once until 4.89 eV. By axis, it is first reached at 4.03 eV across c and 4.70 eV along c.", "Up to 11 eV, the mean ε₂, smoothed by 0.1 eV, has peaks of 1.2 at 5.2 eV, 2.4 at 7.2 eV and 5.1 at 10.3 eV.", "The remaining notes are on the crystal's structure and ground state.", "The magnetic order is undecided, since the lowest states are too close to rank with confidence."]}, "run_times": {"this_property": ["HSE06 single point with band energies, 2 runs (12 atoms, 25 k-points, bands at 5 k-points, spin-polarised): 3.5 to 5.1 min each on 16 vCPUs (Intel Xeon).", "PBEsol+U single point, 2 runs (12 atoms, 16 k-points, spin-polarised): 13 to 29 s each on 4 vCPUs (Intel Xeon).", "PBEsol+U search for the lowest filling of the orbitals (12 atoms, 16 k-points, spin-polarised, light settings): 46 s on 4 vCPUs (Intel Xeon).", "r²SCAN+rVV10 single point with independent-particle optics, 2 runs (12 atoms, 200 k-points, spin-polarised): 59 s (1 k-point for the optics, 35 empty bands) and 4.5 min (75 empty bands, k·p interpolation between the k-points) on 16 vCPUs (Intel Xeon).", "Together these used 3.9 vCPU-hours."]}}